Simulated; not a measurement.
{"formula": "Zr5Ge3P", "space_group": "P6_3/mcm", "property": "relaxed structure and formation energy", "method": {"name": "r²SCAN", "program": "dft", "known_error": "On alloys and other crystals with few anions or none in our tests, it missed measured formation enthalpies by 0.05 eV per atom and volumes by 1.5% on average. Its competing phases and elements may have used any of our builds. Put on one zero, their energies agreed within 0.13 meV per atom in nine of ten, but about one magnetic run in fifty ended in another state."}, "notes": ["A learned potential took the relaxation's first steps, and DFT finished it. No distortion of lower symmetry was looked for, except any that an order of spins or orbitals brings, so the crystal may be unstable against one.", "The hull is built from a list of measured and predicted phases of these elements, in the same method. Most of those were relaxed by a learned potential and then loosely by DFT, which in a few left the potential's cell as it was.", "In our tests the cohesive energies of 22 transition metals missed by 0.4 eV per atom on average, and a compound carries its elements' errors in proportion.", "The states at the Fermi level are averaged over about 0.1 eV.", "A label such as Zr1 counts that element's sites, in the structure's order.", "Our list of phases has no other structure of this formula, so none was compared."], "values": {"formation_energy_eV_per_atom": -1.057, "energy_above_hull_meV_per_atom": 0, "cohesive_energy_eV_per_atom": 5.89, "band_gap_eV": 0.0, "states_at_fermi_level_per_eV_per_atom": 0.38, "unenhanced_sommerfeld_coefficient_mJ_per_K2_per_mol_of_atoms": 0.89, "density_g_per_cm3": 6.93, "volume_Å3_per_atom": 18.78, "magnetic_order": "none", "dimensions_of_bonding": 3, "is_polar": false, "nearest_neighbours_Å": {"Zr–P": 2.58, "Zr–Ge": 2.81, "Zr–Zr": 2.89}, "neighbours": {"Zr1": "8 Zr (2 at 2.89 and 6 at 3.41 Å) and 6 Ge at 2.90 Å", "Zr2": "2 P at 2.58 Å, 5 Ge (1 at 2.81, 2 at 2.87 and 2 at 3.10 Å) and 10 Zr (4 at 3.41, 4 at 3.59 and 2 at 3.71 Å)", "Ge": "9 Zr at 2.81 to 3.10 Å", "P": "6 Zr at 2.58 Å and 2 P at 2.89 Å"}, "shortest_distances_of_other_pairs_Å": {"Ge–Ge": 3.35}, "lowest_mixture_of_other_formulas": [{"formula": "Zr5Ge4", "space_group": "P4_12_12", "share_of_atoms": 0.75, "formation_energy_eV_per_atom": -0.921, "structure_is_from": "the Materials Project"}, {"formula": "Zr3P2", "space_group": "Pnma", "share_of_atoms": 0.139, "formation_energy_eV_per_atom": -1.387, "structure_is_by_analogy": true}, {"formula": "ZrP", "space_group": "P6_3/mmc", "share_of_atoms": 0.111, "formation_energy_eV_per_atom": -1.557, "structure_is_from": "the Materials Project"}], "energy_above_that_mixture_meV_per_atom": 0}, "structure": {"cell": {"a": 8.219, "c": 5.777}, "sites": [["Zr", "4d", "1/3", "2/3", 0], ["Zr", "6g", 0.2603, 0, 0.25], ["Ge", "6g", 0.6028, 0, 0.25], ["P", "2b", 0, 0, 0]], "relaxed_in": "r²SCAN", "before_relaxation": {"source": "a guess, made by putting other elements into another crystal's structure, and relaxing or resizing it with learned potentials", "space_group": "P6_3/mcm", "cell": {"a": 8.226, "c": 5.77}, "sites": [["Zr", "4d", "1/3", "2/3", 0], ["Zr", "6g", 0.2593, 0, 0.25], ["Ge", "6g", 0.6011, 0, 0.25], ["P", "2b", 0, 0, 0]]}}, "notes_on_the_results": {"notes": ["The formation energy is relative to ω-Zr (lower in r²SCAN than its usual form), diamond Ge and black P (measured enthalpies usually start from red P or else from white P, which lies higher).", "The relaxed crystal is itself among the listed phases, one built by analogy with a form of Zr₅Sn₃P.", "No lower state came from starting with parallel or opposed spins."]}, "run_times": {"relaxation_and_ground_state": ["The learned potential PET-MAD, first guess at the structure, which DFT may not use (18 atoms): 14 s on 4 vCPUs (AMD EPYC).", "r²SCAN single point, 4 runs (18 atoms): from 14 s (150 k-points, light settings) to 27 s (36 k-points, spin-polarised) on 4 vCPUs (AMD EPYC), summing to 81 s.", "r²SCAN single point, 8 runs (spin-polarised, light settings): from 8 s (18 atoms, 150 k-points) to 49 s (36 atoms, 108 k-points) on 16 vCPUs (AMD EPYC), summing to 2.1 min.", "r²SCAN relaxation, 2 runs (18 atoms): 10 s (175 k-points, 5 steps) and 15 s (324 k-points, 4 steps) on 16 vCPUs (AMD EPYC).", "r²SCAN single point with band energies (18 atoms, 175 k-points, bands at 78 k-points): 10 s on 16 vCPUs (AMD EPYC).", "Together these used 50 vCPU-minutes."]}}